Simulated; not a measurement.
{"formula": "Zn2Ge2AsP3", "space_group": "C2", "property": "surface energy and band edges", "of": {"face": "(1 0 0)", "termination": "half a plane of P, with ZnGe at 1.33 Å beneath it as cut"}, "method": {"name": "r²SCAN on a slab, with HSE06 for the band edges that are marked so", "program": "dft", "known_error": "In our tests on ten faces, ionisation energies were on average 0.4 eV off in HSE06 and 0.8 in r²SCAN, and up to 1.1 and 1.7 too low (MgO), and seven faces' affinities 0.3 and 0.4 eV off on average, and up to 0.9 and 1.2; the surface energy is untested."}, "notes": ["The band edges are the crystal's own, and leave out the face's states in the gap.", "The cut leaves half of one plane on each side, and a face that ends in a whole plane can have very different values.", "The cut breaks 6.6 Ge–P (2.34 to 2.35 Å) and 6.6 Zn–P (2.36 to 2.37 Å) bonds per nm², for the two new faces together.", "The slab is bare and stoichiometric. A learned potential (PET-OMat) chose its cut and starting positions, from which r²SCAN relaxed it, with its middle held. A reconstruction may have been missed.", "The remaining notes are on the crystal's structure and ground state.", "The gap in r²SCAN is typically 20 to 30% too narrow, by our tests."], "caution": "Some of these results are doubtful; see the notes after them.", "values": {"surface_energy_J_per_m2": 0.98, "ionisation_energy_eV": 5.46, "electron_affinity_eV": 4.11, "ionisation_energy_hse06_eV": 5.7, "electron_affinity_hse06_eV": 3.91, "gap_at_face_eV": 0.8, "empty_surface_states_below_conduction_bottom_eV": 0.55, "tensile_surface_stress_averaged_over_directions_N_per_m": 1.0, "outer_atoms_move_out_from_slab_middle_A": {"P": 0.07}}, "structure": {"cell": {"a": 12.142, "b": 5.493, "c": 5.511, "beta": 116.76}, "sites": [["Zn", "4c", 0.1291, 0, 0.8699], ["Ge", "4c", 0.1263, 0.5134, 0.381], ["As", "2a", 0, 0.2564, 0], ["P", "2b", 0, 0.7553, 0.5], ["P", "4c", 0.2501, 0.2594, 0.7441]], "relaxed_in": "r²SCAN", "starting_structure": "a calculated one from the Open Quantum Materials Database", "slab": {"atoms": 64, "thickness_A": 21.7, "surface_cell": {"a": 5.49, "b": 11.02, "gamma": 90.0}}}, "ground_state": {"method": "r²SCAN", "program": "dft", "energy_above_hull_meV_per_atom": 4, "magnetic_order": "none"}, "notes_on_the_results": {"notes": ["Relaxing forms new P–P bonds of 2.26 Å.", "Another cut of this face gives 0.91 J/m², as the mean of its two sides.", "Another cut of this face, which the learned potential puts about as low or lower, wasn't calculated to the end or failed a check."]}, "run_times": {"this_property": ["The learned potential PET-OMat, first guess at the structure, which DFT may not use (8 atoms): 8 s on 4 vCPUs (Intel Xeon).", "The learned potential PET-OMat, screening and relaxations of candidate slabs, 3 runs (at most 128 atoms): from 65 s (1 face) to 4.4 min (15 faces) on 16 vCPUs (AMD EPYC), summing to 6.6 min.", "r²SCAN single point, 33 runs: from 16 s (48 atoms, 6 k-points, cell with vacuum) to 9.6 min (80 atoms, 54 k-points, cell with vacuum) on 16 vCPUs (Intel Xeon), summing to 52 min.", "r²SCAN single point, 14 runs: from 10 s (8 atoms, 80 k-points) to 2.8 min (48 atoms, 18 k-points, cell with vacuum) on 4 vCPUs (Intel Xeon), summing to 11 min.", "r²SCAN relaxation in a fixed cell, 4 runs (cell with vacuum): from 65 s (24 atoms, 9 k-points, 5 steps) to 3.5 min (48 atoms, 6 k-points, 7 steps) on 4 vCPUs, summing to 6.8 min.", "r²SCAN relaxation in a fixed cell, 11 runs (cell with vacuum): from 30 s (24 atoms, 9 k-points, 7 steps) to 3.8 min (80 atoms, 12 k-points, 7 steps) on 16 vCPUs (Intel Xeon), summing to 19 min.", "r²SCAN single point with band energies, 6 runs (cell with vacuum): from 99 s (40 atoms, 25 k-points, bands at 20 k-points) to 6.0 min (64 atoms, 18 k-points, bands at 22 k-points) on 16 vCPUs (Intel Xeon), summing to 20 min.", "r²SCAN single point with band energies, 2 runs (8 atoms, bands at 1 k-point): 9 s (50 k-points) and 14 s (5×5×5 k-mesh) on 4 vCPUs (Intel Xeon).", "HSE06 single point with band energies (8 atoms, 5×5×5 k-mesh, bands at 4 k-points): 49 s on 16 vCPUs (Intel Xeon).", "HSE06 single point, 7 runs (cell with vacuum): from 82 s (24 atoms, 9 k-points) to 7.5 min (48 atoms, 6 k-points) on 16 vCPUs (Intel Xeon), summing to 23 min.", "Together these used 33 vCPU-hours.", "These runs were for 8 cuts of its faces together."]}}